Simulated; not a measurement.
{"formula": "Sr4MnSn3O12", "space_group": "Im-3m", "property": "dielectric response", "method": {"name": "r²SCAN+U (U = 1.7 eV on Mn) finite displacements for the vibrations and the Born charges, by forces and Berry phases, and HSE06 perturbation theory for the electronic permittivity, at 0 K, in its magnetic order and averaged over that order's domains", "program": "dft", "known_error": "In our tests of this method on magnetic insulators in which HSE06 gave a value, most of them with a U, the electronic permittivity was typically 5% from the measured one (12 crystals, whose mean errors reached 10%), and the static one typically 7% (15, many measured at room temperature, whose mean errors reached 21%)."}, "notes": ["Perturbation theory here doesn't take r²SCAN with spin, so the electronic permittivity is HSE06's, on the same structure.", "The indices and the reflectance, at normal incidence, hold well below the gap and above the vibrations, and the polarisability is by Clausius and Mossotti's relation.", "Tensors have x along a and y in the plane of a and b, and a Born tensor is that of the atom at its site's listed position, with a row for each direction of the field. An element's sites are numbered in the structure's order.", "The listed frequencies are harmonic, at Γ and transverse, with each degenerate set given once, and a negative one is imaginary. Stability away from Γ wasn't calculated.", "The values leave out spin–orbit coupling.", "The remaining notes are on the crystal's structure and ground state.", "In our tests on oxides, the gap in r²SCAN with a U missed measured ones by 0.5 eV on average, and was about as often too wide as too narrow.", "r²SCAN+U can choose the wrong magnetic order, or give one to a crystal that really has none."], "caution": "Some of these results are doubtful; see the notes after them.", "values": {"static_permittivity": null, "electronic_permittivity": 4.3, "ionic_permittivity": null, "refractive_index": 2.07, "principal_refractive_indices": [2.074, 2.074, 2.074], "birefringence": 0.0, "reflectance_below_the_gap": 0.122, "electronic_polarisability_Å3_per_formula_unit": 32.0, "static_permittivity_tensor": null, "electronic_permittivity_tensor": [[4.3, 0, 0], [0, 4.3, 0], [0, 0, 4.3]], "born_charges_e": [{"site": "Sr", "mean": 2.55, "tensor": [[2.55, 0.2, 0.2], [0.2, 2.55, 0.2], [0.2, 0.2, 2.55]]}, {"site": "Mn", "mean": 4.55}, {"site": "Sn", "mean": 4.69, "tensor": [[5.58, 0, 0], [0, 4.25, 0], [0, 0, 4.25]]}, {"site": "O1", "mean": -2.37, "tensor": [[-3.2, 0, 0], [0, -1.95, 0], [0, 0, -1.95]]}, {"site": "O2", "mean": -2.44, "tensor": [[-4.29, 0, 0], [0, -1.51, 0], [0, 0, -1.51]]}], "infrared_active_frequencies_cm-1": [78, 116, 176, 214, 241, 399, 563, 765], "permittivity_that_each_adds": null, "other_optical_frequencies_cm-1": [-128, 65, 103, 109, 208, 233, 241, 271, 347, 400, 545, 623, 728, 835], "highest_polar_longitudinal_frequency_cm-1": 827}, "structure": {"cell": {"a": 7.995}, "sites": [["Sr", "8c", 0.25, 0.25, 0.25], ["Mn", "2a", 0, 0, 0], ["Sn", "6b", 0, 0.5, 0.5], ["O", "12d", 0.25, 0, 0.5], ["O", "12e", 0.2412, 0, 0]], "relaxed_in": "r²SCAN+U (U = 1.7 eV on Mn)", "starting_structure": "a calculated one from the Alexandria database"}, "ground_state": {"method": "r²SCAN+U", "program": "dft", "energy_above_hull_meV_per_atom": 48, "magnetic_order": "antiferromagnetic", "kind_of_order_is_decided_in_this_method": false}, "notes_on_the_results": {"notes": ["The static permittivity is too unsure to count as a result. A vibration at Γ is imaginary, at 128i cm⁻¹, so in r²SCAN+U the crystal would distort, unless zero-point motion or heat holds it. The ions' response holds only at a minimum. Moving the atoms along the vibration at 128i cm⁻¹ would lower the space group to I4/m, R-3 or C2/m, or further, depending on how its components are combined. As calculated, the static permittivity would be 32.2.", "The lowest optical vibration's kinetic energy is 100% O, and the highest one's 100% O.", "By site, the lowest vibration's kinetic energy is 51% O1 and 49% O2.", "The structure's symmetry forbids piezoelectricity.", "For comparison, the crystal was relaxed again and calculated wholly in PBEsol, with a U of 3.9 eV on Mn. Its volume there is 0.3% smaller. Its gap on the k-mesh is then 1.61 eV. That gives a mean electronic permittivity of 5.19 and no firm static one, with the lowest vibration at 146i cm⁻¹. That relaxation, and any run in PBEsol with phonons or Berry phases, count in this record's times, but not in its values.", "The remaining notes are on the crystal's structure and ground state.", "The magnetic order is undecided, since the lowest states are too close to rank with confidence.", "The gap depends on the order: in r²SCAN+U and on the same k-points, another state, with a net moment of 3.0 μB per formula unit, has a gap that is 0.13 eV narrower."]}, "run_times": {"this_property": ["r²SCAN+U finite-difference Γ-point phonons with their ground state (40 atoms, 32 k-points, spin-polarised): 15 min on 16 vCPUs (Intel Xeon).", "r²SCAN+U single point with Berry-phase polarisation, 24 runs (40 atoms, 75 k-points, spin-polarised): 28 s to 3.0 min each on 16 vCPUs, summing to 36 min.", "HSE06 single point (40 atoms, 16 k-points, spin-polarised): 88 s on 16 vCPUs (Intel Xeon).", "HSE06 DFPT permittivity and Born charges with their ground state (40 atoms, 16 k-points, further k-points of its own for the field's response, spin-polarised): 12 min on 32 vCPUs (Intel Xeon).", "PBEsol+U single point (40 atoms, 18 k-points, spin-polarised): 25 s on 4 vCPUs (AMD EPYC).", "PBEsol+U single point (40 atoms, 96 k-points, spin-polarised): 19 s on 16 vCPUs (AMD EPYC).", "PBEsol+U relaxation (40 atoms, 18 k-points, spin-polarised, 5 steps): 17 s on 16 vCPUs (AMD EPYC).", "PBEsol+U single point with band energies, 2 runs (40 atoms, 96 k-points, spin-polarised): 49 s (bands at 46 k-points) and 56 s (bands at 52 k-points) on 16 vCPUs (AMD EPYC).", "PBEsol+U DFPT Γ-point phonons, permittivity and Born charges with their ground state (40 atoms, 32 k-points, further k-points of its own for the field's response, spin-polarised): 7.8 min on 16 vCPUs (Intel Xeon).", "Together these used 23 vCPU-hours."]}}